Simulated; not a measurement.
{"series": "H at one Si vacancy (at Si146, a vacancy of Si) in a stack of SiO₂ on the polar faces of 4H-SiC, by the number of passivating atoms", "what_changes": "the number of passivating atoms", "about": "These values are gathered from the members' own records, and the series may have further members that aren't given here. A pair of members is compared in the methods that have both. The methods disagree on it if two put it in opposite orders, each by more than any stated margin, and it's otherwise too close to tell if one is within that margin. Signs are counted likewise. A percentage is null where the mean size is within the margin. Agreement between methods doesn't show that they're right.", "quantities": [{"quantity": "the binding energy against the free atoms or radicals, in eV, with the Fermi level at mid-gap in 4H-SiC", "methods_and_checks": ["Plane-wave PAW DFT, with waves that fade out about a cutoff of 510 eV and end at 561, the one k-point (¼, ¼, ¼) and 0.01 eV of Gaussian smearing. The meta-GGA r²SCAN and the screened hybrid HSE06 each relaxed all the atoms, at a fixed lattice. The learned potential PET-MAD proposed the forms. Each defect is in its lowest held charge, and a group such as OH is whole unless a note says otherwise. A layer's band edges are calculated apart, in the same functional on a k-mesh, and lined up by the potential at its inner atoms. They are the bulk material's, and lack a thin layer's confinement, though a monolayer's are those of the lone sheet. A crystal's have r²SCAN's shift from spin–orbit coupling, which nothing else has, and a glass's lie in the tails of its bands. Against 10 measured activation energies of H₂'s reaction with dangling bonds and of the H's loss, with zero-point terms, HSE06 was 0.35 eV off on average (16% of their size). That missed our marks, but beat predicting no change between like cases. The others' mean misses were: HISS 0.36 eV (17%), r²SCAN 0.39 eV (18%). At the Si and Ge of a channel, its barriers counted from H₂ in the gas were on average 0.33 eV too low (21%), and its energies to free an H atom 0.48 eV too high (18%). Some of the measured barriers count from H₂ dissolved in the oxide, which could move that first error by 0.1 eV (6%) either way. Those are all in Si, SiGe, SiC or SiO₂, and no other material's, passivant's or step's energy was checked. r²SCAN's anharmonic X–H stretches were on average 2.6% from 12 measured ones, some of them on free surfaces. That failed our check, as it did no better between like cases than predicting no change. Against 10 measured levels of dangling bonds at Si and SiC under SiO₂, HSE06 was 0.58 eV off on average (28% of the gap). That failed our check, as it did no better between like cases than predicting no change. On Si its +1/0 levels were on average 0.31 eV too low (28%), and its 0/−1 levels 0.13 eV too high (12%). On SiC those of a C adatom over a second-layer C, which may not be the measured centre, were 2.01 eV too high (62%). On the hollow site, which was tried afterwards, its +1/0 level was 0.43 eV too low (13%), and its 0/−1 level 0.92 eV too high (28%). Against 46 measured levels of main-group defects in bulk crystals, placed in the middle of such stacks' channels, HSE06 gave a value for 43, and was 0.13 eV off on average (7% of the gap). That missed our marks, but beat predicting no change between like cases. Against 24 measured levels of transition metals placed likewise, HSE06 was 0.18 eV off on average (13% of the gap). That passed our check. Against 9 measured levels in insulators, which are less surely assigned, HSE06 gave a value for 7, and was 0.54 eV off on average (8% of the insulator's calculated gap), mostly too low. That missed our marks, but beat predicting no change between like cases. Against 36 measured valence offsets at insulators, HSE06 was 0.73 eV off on average (36% of their size), mostly too low. That missed our marks, but beat predicting no change between like cases. HSE06's isotropic hyperfine couplings were a median of 22% from 9 measured ones. That missed our marks, but beat predicting no change between like cases. For SiO₂ on the polar faces of 4H-SiC, the HSE06 barrier for holes from 4H-SiC into amorphous SiO₂, at its (0001) face, is 0.64 eV (23%) under the median of 4 laboratories' measurements, which span 1.1 eV. For SiO₂ on the polar faces of 4H-SiC, the HSE06 barrier for electrons from the valence edge of 4H-SiC into amorphous SiO₂, at its (0001) face, is 0.72 eV (12%) under one laboratory's measurement."], "members": [{"member": "H", "note": "At mid-gap HSE06 has the charge +1 when bare, and −1 with the passivant. In HSE06's charge +3 the passivant has left the defect's own atoms, and bonds to Si148. Bare: In HSE06's charge +2, +1 and 0 a neighbouring C has moved into the vacant site and left its own, which makes another defect. So a level between such a charge and another joins two different defects. Bare: In charge 0 the atoms ended in different forms in HSE06 and r²SCAN, so part of their difference is one of structure. With the passivant: In HSE06's charge +3, +2 and +1 a neighbouring C has moved into the vacant site and left its own, which makes another defect. So a level between such a charge and another joins two different defects.", "HSE06": 3.63, "HISS": 3.99, "r²SCAN": 4.17}, {"member": "2 H", "note": "At mid-gap HSE06 has the charge +1 when bare, and −1 with the passivant. Bare: In HSE06's charge +2, +1 and 0 a neighbouring C has moved into the vacant site and left its own, which makes another defect. So a level between such a charge and another joins two different defects. Bare: In charge 0 the atoms ended in different forms in HSE06 and r²SCAN, so part of their difference is one of structure.", "HSE06": 7.8, "HISS": 8.21, "r²SCAN": 8.26}, {"member": "3 H", "note": "At mid-gap HSE06 has the charge +1 when bare, and −1 with the passivant. Bare: In HSE06's charge +2, +1 and 0 a neighbouring C has moved into the vacant site and left its own, which makes another defect. So a level between such a charge and another joins two different defects. Bare: In charge 0 the atoms ended in different forms in HSE06 and r²SCAN, so part of their difference is one of structure.", "HSE06": 11.82, "HISS": 12.28, "r²SCAN": 12.21}, {"member": "4 H", "note": "At mid-gap HSE06 has the charge +1 when bare, and 0 with the passivant. Bare: In HSE06's charge +2, +1 and 0 a neighbouring C has moved into the vacant site and left its own, which makes another defect. So a level between such a charge and another joins two different defects. Bare: In charge 0 the atoms ended in different forms in HSE06 and r²SCAN, so part of their difference is one of structure.", "HSE06": 15.51, "HISS": 16.16, "r²SCAN": 15.75}], "agreement": {"margin": 0.05, "all methods": {"on_each_member's_sign": {"agree": 4, "disagree": 0}, "on_each_pair's_order": {"agree": 6, "disagree": 0}}, "HISS against HSE06": {"on_each_member's_sign": {"agree": 4, "disagree": 0}, "on_each_pair's_order": {"agree": 6, "disagree": 0}, "mean_difference": 0.47, "mean_absolute_difference_as_percent_of_the_mean_size": 4.9, "mean_absolute_difference_in_changes_between_members_as_percent_of_their_mean_size": 2.3}, "r²SCAN against HSE06": {"on_each_member's_sign": {"agree": 4, "disagree": 0}, "on_each_pair's_order": {"agree": 6, "disagree": 0}, "mean_difference": 0.408, "mean_absolute_difference_as_percent_of_the_mean_size": 4.2, "mean_absolute_difference_in_changes_between_members_as_percent_of_their_mean_size": 2.4}}}, {"quantity": "the energy that passivation takes up, in eV, with atoms exchanged with their elements and the Fermi level at mid-gap in 4H-SiC", "methods_and_checks": ["Plane-wave PAW DFT, with waves that fade out about a cutoff of 510 eV and end at 561, the one k-point (¼, ¼, ¼) and 0.01 eV of Gaussian smearing. The meta-GGA r²SCAN and the screened hybrid HSE06 each relaxed all the atoms, at a fixed lattice. The learned potential PET-MAD proposed the forms. Each defect is in its lowest held charge, and a group such as OH is whole unless a note says otherwise. A layer's band edges are calculated apart, in the same functional on a k-mesh, and lined up by the potential at its inner atoms. They are the bulk material's, and lack a thin layer's confinement, though a monolayer's are those of the lone sheet. A crystal's have r²SCAN's shift from spin–orbit coupling, which nothing else has, and a glass's lie in the tails of its bands. Against 10 measured activation energies of H₂'s reaction with dangling bonds and of the H's loss, with zero-point terms, HSE06 was 0.35 eV off on average (16% of their size). That missed our marks, but beat predicting no change between like cases. The others' mean misses were: HISS 0.36 eV (17%), r²SCAN 0.39 eV (18%). At the Si and Ge of a channel, its barriers counted from H₂ in the gas were on average 0.33 eV too low (21%), and its energies to free an H atom 0.48 eV too high (18%). Some of the measured barriers count from H₂ dissolved in the oxide, which could move that first error by 0.1 eV (6%) either way. Those are all in Si, SiGe, SiC or SiO₂, and no other material's, passivant's or step's energy was checked. r²SCAN's anharmonic X–H stretches were on average 2.6% from 12 measured ones, some of them on free surfaces. That failed our check, as it did no better between like cases than predicting no change. Against 10 measured levels of dangling bonds at Si and SiC under SiO₂, HSE06 was 0.58 eV off on average (28% of the gap). That failed our check, as it did no better between like cases than predicting no change. On Si its +1/0 levels were on average 0.31 eV too low (28%), and its 0/−1 levels 0.13 eV too high (12%). On SiC those of a C adatom over a second-layer C, which may not be the measured centre, were 2.01 eV too high (62%). On the hollow site, which was tried afterwards, its +1/0 level was 0.43 eV too low (13%), and its 0/−1 level 0.92 eV too high (28%). Against 46 measured levels of main-group defects in bulk crystals, placed in the middle of such stacks' channels, HSE06 gave a value for 43, and was 0.13 eV off on average (7% of the gap). That missed our marks, but beat predicting no change between like cases. Against 24 measured levels of transition metals placed likewise, HSE06 was 0.18 eV off on average (13% of the gap). That passed our check. Against 9 measured levels in insulators, which are less surely assigned, HSE06 gave a value for 7, and was 0.54 eV off on average (8% of the insulator's calculated gap), mostly too low. That missed our marks, but beat predicting no change between like cases. Against 36 measured valence offsets at insulators, HSE06 was 0.73 eV off on average (36% of their size), mostly too low. That missed our marks, but beat predicting no change between like cases. HSE06's isotropic hyperfine couplings were a median of 22% from 9 measured ones. That missed our marks, but beat predicting no change between like cases. For SiO₂ on the polar faces of 4H-SiC, the HSE06 barrier for holes from 4H-SiC into amorphous SiO₂, at its (0001) face, is 0.64 eV (23%) under the median of 4 laboratories' measurements, which span 1.1 eV. For SiO₂ on the polar faces of 4H-SiC, the HSE06 barrier for electrons from the valence edge of 4H-SiC into amorphous SiO₂, at its (0001) face, is 0.72 eV (12%) under one laboratory's measurement."], "members": [{"member": "H", "note": "At mid-gap HSE06 has the charge +1 when bare, and −1 with the passivant. In HSE06's charge +3 the passivant has left the defect's own atoms, and bonds to Si148. Bare: In HSE06's charge +2, +1 and 0 a neighbouring C has moved into the vacant site and left its own, which makes another defect. So a level between such a charge and another joins two different defects. Bare: In charge 0 the atoms ended in different forms in HSE06 and r²SCAN, so part of their difference is one of structure. With the passivant: In HSE06's charge +3, +2 and +1 a neighbouring C has moved into the vacant site and left its own, which makes another defect. So a level between such a charge and another joins two different defects.", "HSE06": -1.36, "HISS": -1.73, "r²SCAN": -1.84}, {"member": "2 H", "note": "At mid-gap HSE06 has the charge +1 when bare, and −1 with the passivant. Bare: In HSE06's charge +2, +1 and 0 a neighbouring C has moved into the vacant site and left its own, which makes another defect. So a level between such a charge and another joins two different defects. Bare: In charge 0 the atoms ended in different forms in HSE06 and r²SCAN, so part of their difference is one of structure.", "HSE06": -3.27, "HISS": -3.69, "r²SCAN": -3.59}, {"member": "3 H", "note": "At mid-gap HSE06 has the charge +1 when bare, and −1 with the passivant. Bare: In HSE06's charge +2, +1 and 0 a neighbouring C has moved into the vacant site and left its own, which makes another defect. So a level between such a charge and another joins two different defects. Bare: In charge 0 the atoms ended in different forms in HSE06 and r²SCAN, so part of their difference is one of structure.", "HSE06": -5.03, "HISS": -5.5, "r²SCAN": -5.2}, {"member": "4 H", "note": "At mid-gap HSE06 has the charge +1 when bare, and 0 with the passivant. Bare: In HSE06's charge +2, +1 and 0 a neighbouring C has moved into the vacant site and left its own, which makes another defect. So a level between such a charge and another joins two different defects. Bare: In charge 0 the atoms ended in different forms in HSE06 and r²SCAN, so part of their difference is one of structure.", "HSE06": -6.45, "HISS": -7.11, "r²SCAN": -6.41}], "agreement": {"margin": 0.05, "all methods": {"on_each_member's_sign": {"agree": 4, "disagree": 0}, "on_each_pair's_order": {"agree": 6, "disagree": 0}}, "HISS against HSE06": {"on_each_member's_sign": {"agree": 4, "disagree": 0}, "on_each_pair's_order": {"agree": 6, "disagree": 0}, "mean_difference": -0.48, "mean_absolute_difference_as_percent_of_the_mean_size": 11.9, "mean_absolute_difference_in_changes_between_members_as_percent_of_their_mean_size": 5.4}, "r²SCAN against HSE06": {"on_each_member's_sign": {"agree": 4, "disagree": 0}, "on_each_pair's_order": {"agree": 6, "disagree": 0}, "mean_difference": -0.232, "mean_absolute_difference_as_percent_of_the_mean_size": 6.3, "mean_absolute_difference_in_changes_between_members_as_percent_of_their_mean_size": 10.0}}}, {"quantity": "the level +1/0 with the passivant, in eV over the valence edge of 4H-SiC", "methods_and_checks": ["Plane-wave PAW DFT, with waves that fade out about a cutoff of 510 eV and end at 561, the one k-point (¼, ¼, ¼) and 0.01 eV of Gaussian smearing. The meta-GGA r²SCAN and the screened hybrid HSE06 each relaxed all the atoms, at a fixed lattice. The learned potential PET-MAD proposed the forms. Each defect is in its lowest held charge, and a group such as OH is whole unless a note says otherwise. A layer's band edges are calculated apart, in the same functional on a k-mesh, and lined up by the potential at its inner atoms. They are the bulk material's, and lack a thin layer's confinement, though a monolayer's are those of the lone sheet. A crystal's have r²SCAN's shift from spin–orbit coupling, which nothing else has, and a glass's lie in the tails of its bands. Against 10 measured activation energies of H₂'s reaction with dangling bonds and of the H's loss, with zero-point terms, HSE06 was 0.35 eV off on average (16% of their size). That missed our marks, but beat predicting no change between like cases. The others' mean misses were: HISS 0.36 eV (17%), r²SCAN 0.39 eV (18%). At the Si and Ge of a channel, its barriers counted from H₂ in the gas were on average 0.33 eV too low (21%), and its energies to free an H atom 0.48 eV too high (18%). Some of the measured barriers count from H₂ dissolved in the oxide, which could move that first error by 0.1 eV (6%) either way. Those are all in Si, SiGe, SiC or SiO₂, and no other material's, passivant's or step's energy was checked. r²SCAN's anharmonic X–H stretches were on average 2.6% from 12 measured ones, some of them on free surfaces. That failed our check, as it did no better between like cases than predicting no change. Against 10 measured levels of dangling bonds at Si and SiC under SiO₂, HSE06 was 0.58 eV off on average (28% of the gap). That failed our check, as it did no better between like cases than predicting no change. On Si its +1/0 levels were on average 0.31 eV too low (28%), and its 0/−1 levels 0.13 eV too high (12%). On SiC those of a C adatom over a second-layer C, which may not be the measured centre, were 2.01 eV too high (62%). On the hollow site, which was tried afterwards, its +1/0 level was 0.43 eV too low (13%), and its 0/−1 level 0.92 eV too high (28%). Against 46 measured levels of main-group defects in bulk crystals, placed in the middle of such stacks' channels, HSE06 gave a value for 43, and was 0.13 eV off on average (7% of the gap). That missed our marks, but beat predicting no change between like cases. Against 24 measured levels of transition metals placed likewise, HSE06 was 0.18 eV off on average (13% of the gap). That passed our check. Against 9 measured levels in insulators, which are less surely assigned, HSE06 gave a value for 7, and was 0.54 eV off on average (8% of the insulator's calculated gap), mostly too low. That missed our marks, but beat predicting no change between like cases. Against 36 measured valence offsets at insulators, HSE06 was 0.73 eV off on average (36% of their size), mostly too low. That missed our marks, but beat predicting no change between like cases. HSE06's isotropic hyperfine couplings were a median of 22% from 9 measured ones. That missed our marks, but beat predicting no change between like cases. For SiO₂ on the polar faces of 4H-SiC, the HSE06 barrier for holes from 4H-SiC into amorphous SiO₂, at its (0001) face, is 0.64 eV (23%) under the median of 4 laboratories' measurements, which span 1.1 eV. For SiO₂ on the polar faces of 4H-SiC, the HSE06 barrier for electrons from the valence edge of 4H-SiC into amorphous SiO₂, at its (0001) face, is 0.72 eV (12%) under one laboratory's measurement."], "members": [{"member": "H", "note": "In HSE06 these two charges are never the lowest together. In HSE06's charge +3 the passivant has left the defect's own atoms, and bonds to Si148. Bare: In HSE06's charge +2, +1 and 0 a neighbouring C has moved into the vacant site and left its own, which makes another defect. So a level between such a charge and another joins two different defects. Bare: In charge 0 the atoms ended in different forms in HSE06 and r²SCAN, so part of their difference is one of structure. With the passivant: In HSE06's charge +3, +2 and +1 a neighbouring C has moved into the vacant site and left its own, which makes another defect. So a level between such a charge and another joins two different defects.", "HSE06": 1.59, "HISS": 1.4, "TASK": 0.39, "r²SCAN": 0.7}, {"member": "3 H", "note": "Bare: In HSE06's charge +2, +1 and 0 a neighbouring C has moved into the vacant site and left its own, which makes another defect. So a level between such a charge and another joins two different defects. Bare: In charge 0 the atoms ended in different forms in HSE06 and r²SCAN, so part of their difference is one of structure.", "HSE06": -0.35, "HISS": -0.31}], "agreement": {"margin": 0.05, "HISS against HSE06": {"on_each_member's_sign": {"agree": 2, "disagree": 0}, "on_each_pair's_order": {"agree": 1, "disagree": 0}, "mean_difference": -0.075, "mean_absolute_difference_as_percent_of_the_mean_size": 11.9, "mean_absolute_difference_in_changes_between_members_as_percent_of_their_mean_size": 11.9}}}, {"quantity": "the level 0/−1 with the passivant, in eV over the valence edge of 4H-SiC", "methods_and_checks": ["Plane-wave PAW DFT, with waves that fade out about a cutoff of 510 eV and end at 561, the one k-point (¼, ¼, ¼) and 0.01 eV of Gaussian smearing. The meta-GGA r²SCAN and the screened hybrid HSE06 each relaxed all the atoms, at a fixed lattice. The learned potential PET-MAD proposed the forms. Each defect is in its lowest held charge, and a group such as OH is whole unless a note says otherwise. A layer's band edges are calculated apart, in the same functional on a k-mesh, and lined up by the potential at its inner atoms. They are the bulk material's, and lack a thin layer's confinement, though a monolayer's are those of the lone sheet. A crystal's have r²SCAN's shift from spin–orbit coupling, which nothing else has, and a glass's lie in the tails of its bands. Against 10 measured activation energies of H₂'s reaction with dangling bonds and of the H's loss, with zero-point terms, HSE06 was 0.35 eV off on average (16% of their size). That missed our marks, but beat predicting no change between like cases. The others' mean misses were: HISS 0.36 eV (17%), r²SCAN 0.39 eV (18%). At the Si and Ge of a channel, its barriers counted from H₂ in the gas were on average 0.33 eV too low (21%), and its energies to free an H atom 0.48 eV too high (18%). Some of the measured barriers count from H₂ dissolved in the oxide, which could move that first error by 0.1 eV (6%) either way. Those are all in Si, SiGe, SiC or SiO₂, and no other material's, passivant's or step's energy was checked. r²SCAN's anharmonic X–H stretches were on average 2.6% from 12 measured ones, some of them on free surfaces. That failed our check, as it did no better between like cases than predicting no change. Against 10 measured levels of dangling bonds at Si and SiC under SiO₂, HSE06 was 0.58 eV off on average (28% of the gap). That failed our check, as it did no better between like cases than predicting no change. On Si its +1/0 levels were on average 0.31 eV too low (28%), and its 0/−1 levels 0.13 eV too high (12%). On SiC those of a C adatom over a second-layer C, which may not be the measured centre, were 2.01 eV too high (62%). On the hollow site, which was tried afterwards, its +1/0 level was 0.43 eV too low (13%), and its 0/−1 level 0.92 eV too high (28%). Against 46 measured levels of main-group defects in bulk crystals, placed in the middle of such stacks' channels, HSE06 gave a value for 43, and was 0.13 eV off on average (7% of the gap). That missed our marks, but beat predicting no change between like cases. Against 24 measured levels of transition metals placed likewise, HSE06 was 0.18 eV off on average (13% of the gap). That passed our check. Against 9 measured levels in insulators, which are less surely assigned, HSE06 gave a value for 7, and was 0.54 eV off on average (8% of the insulator's calculated gap), mostly too low. That missed our marks, but beat predicting no change between like cases. Against 36 measured valence offsets at insulators, HSE06 was 0.73 eV off on average (36% of their size), mostly too low. That missed our marks, but beat predicting no change between like cases. HSE06's isotropic hyperfine couplings were a median of 22% from 9 measured ones. That missed our marks, but beat predicting no change between like cases. For SiO₂ on the polar faces of 4H-SiC, the HSE06 barrier for holes from 4H-SiC into amorphous SiO₂, at its (0001) face, is 0.64 eV (23%) under the median of 4 laboratories' measurements, which span 1.1 eV. For SiO₂ on the polar faces of 4H-SiC, the HSE06 barrier for electrons from the valence edge of 4H-SiC into amorphous SiO₂, at its (0001) face, is 0.72 eV (12%) under one laboratory's measurement."], "members": [{"member": "H", "note": "In HSE06 these two charges are never the lowest together. In HSE06's charge +3 the passivant has left the defect's own atoms, and bonds to Si148. Bare: In HSE06's charge +2, +1 and 0 a neighbouring C has moved into the vacant site and left its own, which makes another defect. So a level between such a charge and another joins two different defects. Bare: In charge 0 the atoms ended in different forms in HSE06 and r²SCAN, so part of their difference is one of structure. With the passivant: In HSE06's charge +3, +2 and +1 a neighbouring C has moved into the vacant site and left its own, which makes another defect. So a level between such a charge and another joins two different defects.", "HSE06": 1.36, "HISS": 1.78, "TASK": 1.03, "r²SCAN": 0.97}, {"member": "2 H", "note": "Bare: In HSE06's charge +2, +1 and 0 a neighbouring C has moved into the vacant site and left its own, which makes another defect. So a level between such a charge and another joins two different defects. Bare: In charge 0 the atoms ended in different forms in HSE06 and r²SCAN, so part of their difference is one of structure.", "HSE06": 1.38, "HISS": 1.79, "TASK": 1.07, "r²SCAN": 1.01}, {"member": "3 H", "note": "Bare: In HSE06's charge +2, +1 and 0 a neighbouring C has moved into the vacant site and left its own, which makes another defect. So a level between such a charge and another joins two different defects. Bare: In charge 0 the atoms ended in different forms in HSE06 and r²SCAN, so part of their difference is one of structure.", "HSE06": 1.39, "HISS": 1.8, "TASK": 1.11, "r²SCAN": 1.04}], "agreement": {"margin": 0.05, "HISS against HSE06": {"on_each_member's_sign": {"agree": 3, "disagree": 0}, "on_each_pair's_order": {"agree": 0, "disagree": 0, "too_close_to_tell": 3}, "mean_difference": 0.413, "mean_absolute_difference_as_percent_of_the_mean_size": 30.0, "mean_absolute_difference_in_changes_between_members_as_percent_of_their_mean_size": null}, "TASK against HSE06": {"on_each_member's_sign": {"agree": 3, "disagree": 0}, "on_each_pair's_order": {"agree": 0, "disagree": 0, "too_close_to_tell": 3}, "mean_difference": -0.307, "mean_absolute_difference_as_percent_of_the_mean_size": 22.3, "mean_absolute_difference_in_changes_between_members_as_percent_of_their_mean_size": null}, "r²SCAN against HSE06": {"on_each_member's_sign": {"agree": 3, "disagree": 0}, "on_each_pair's_order": {"agree": 0, "disagree": 0, "too_close_to_tell": 3}, "mean_difference": -0.37, "mean_absolute_difference_as_percent_of_the_mean_size": 26.9, "mean_absolute_difference_in_changes_between_members_as_percent_of_their_mean_size": null}}}, {"quantity": "the level −1/−2 with the passivant, in eV over the valence edge of 4H-SiC", "methods_and_checks": ["Plane-wave PAW DFT, with waves that fade out about a cutoff of 510 eV and end at 561, the one k-point (¼, ¼, ¼) and 0.01 eV of Gaussian smearing. The meta-GGA r²SCAN and the screened hybrid HSE06 each relaxed all the atoms, at a fixed lattice. The learned potential PET-MAD proposed the forms. Each defect is in its lowest held charge, and a group such as OH is whole unless a note says otherwise. A layer's band edges are calculated apart, in the same functional on a k-mesh, and lined up by the potential at its inner atoms. They are the bulk material's, and lack a thin layer's confinement, though a monolayer's are those of the lone sheet. A crystal's have r²SCAN's shift from spin–orbit coupling, which nothing else has, and a glass's lie in the tails of its bands. Against 10 measured activation energies of H₂'s reaction with dangling bonds and of the H's loss, with zero-point terms, HSE06 was 0.35 eV off on average (16% of their size). That missed our marks, but beat predicting no change between like cases. The others' mean misses were: HISS 0.36 eV (17%), r²SCAN 0.39 eV (18%). At the Si and Ge of a channel, its barriers counted from H₂ in the gas were on average 0.33 eV too low (21%), and its energies to free an H atom 0.48 eV too high (18%). Some of the measured barriers count from H₂ dissolved in the oxide, which could move that first error by 0.1 eV (6%) either way. Those are all in Si, SiGe, SiC or SiO₂, and no other material's, passivant's or step's energy was checked. r²SCAN's anharmonic X–H stretches were on average 2.6% from 12 measured ones, some of them on free surfaces. That failed our check, as it did no better between like cases than predicting no change. Against 10 measured levels of dangling bonds at Si and SiC under SiO₂, HSE06 was 0.58 eV off on average (28% of the gap). That failed our check, as it did no better between like cases than predicting no change. On Si its +1/0 levels were on average 0.31 eV too low (28%), and its 0/−1 levels 0.13 eV too high (12%). On SiC those of a C adatom over a second-layer C, which may not be the measured centre, were 2.01 eV too high (62%). On the hollow site, which was tried afterwards, its +1/0 level was 0.43 eV too low (13%), and its 0/−1 level 0.92 eV too high (28%). Against 46 measured levels of main-group defects in bulk crystals, placed in the middle of such stacks' channels, HSE06 gave a value for 43, and was 0.13 eV off on average (7% of the gap). That missed our marks, but beat predicting no change between like cases. Against 24 measured levels of transition metals placed likewise, HSE06 was 0.18 eV off on average (13% of the gap). That passed our check. Against 9 measured levels in insulators, which are less surely assigned, HSE06 gave a value for 7, and was 0.54 eV off on average (8% of the insulator's calculated gap), mostly too low. That missed our marks, but beat predicting no change between like cases. Against 36 measured valence offsets at insulators, HSE06 was 0.73 eV off on average (36% of their size), mostly too low. That missed our marks, but beat predicting no change between like cases. HSE06's isotropic hyperfine couplings were a median of 22% from 9 measured ones. That missed our marks, but beat predicting no change between like cases. For SiO₂ on the polar faces of 4H-SiC, the HSE06 barrier for holes from 4H-SiC into amorphous SiO₂, at its (0001) face, is 0.64 eV (23%) under the median of 4 laboratories' measurements, which span 1.1 eV. For SiO₂ on the polar faces of 4H-SiC, the HSE06 barrier for electrons from the valence edge of 4H-SiC into amorphous SiO₂, at its (0001) face, is 0.72 eV (12%) under one laboratory's measurement."], "members": [{"member": "H", "note": "In HSE06's charge +3 the passivant has left the defect's own atoms, and bonds to Si148. Bare: In HSE06's charge +2, +1 and 0 a neighbouring C has moved into the vacant site and left its own, which makes another defect. So a level between such a charge and another joins two different defects. Bare: In charge 0 the atoms ended in different forms in HSE06 and r²SCAN, so part of their difference is one of structure. With the passivant: In HSE06's charge +3, +2 and +1 a neighbouring C has moved into the vacant site and left its own, which makes another defect. So a level between such a charge and another joins two different defects.", "HSE06": 2.05, "HISS": 2.51, "TASK": 1.69, "r²SCAN": 1.68}, {"member": "2 H", "note": "Bare: In HSE06's charge +2, +1 and 0 a neighbouring C has moved into the vacant site and left its own, which makes another defect. So a level between such a charge and another joins two different defects. Bare: In charge 0 the atoms ended in different forms in HSE06 and r²SCAN, so part of their difference is one of structure.", "HSE06": 2.03, "HISS": 2.47, "TASK": 1.68, "r²SCAN": 1.68}], "agreement": {"margin": 0.05, "HISS against HSE06": {"on_each_member's_sign": {"agree": 2, "disagree": 0}, "on_each_pair's_order": {"agree": 0, "disagree": 0, "too_close_to_tell": 1}, "mean_difference": 0.45, "mean_absolute_difference_as_percent_of_the_mean_size": 22.1, "mean_absolute_difference_in_changes_between_members_as_percent_of_their_mean_size": null}, "TASK against HSE06": {"on_each_member's_sign": {"agree": 2, "disagree": 0}, "on_each_pair's_order": {"agree": 0, "disagree": 0, "too_close_to_tell": 1}, "mean_difference": -0.355, "mean_absolute_difference_as_percent_of_the_mean_size": 17.4, "mean_absolute_difference_in_changes_between_members_as_percent_of_their_mean_size": null}, "r²SCAN against HSE06": {"on_each_member's_sign": {"agree": 2, "disagree": 0}, "on_each_pair's_order": {"agree": 0, "disagree": 0, "too_close_to_tell": 1}, "mean_difference": -0.36, "mean_absolute_difference_as_percent_of_the_mean_size": 17.6, "mean_absolute_difference_in_changes_between_members_as_percent_of_their_mean_size": null}}}]}